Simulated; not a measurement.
{"formula": "VBr2", "space_group": "R-3m", "property": "effective masses", "method": {"name": "r²SCAN+U+rVV10 without spin–orbit coupling or phonons, as the bare bands' conductivity masses, averaged over each edge's carriers at 300 K", "program": "The DFT code and BoltzTraP2 26.3.1"}, "notes": ["A carrier's mass is the harmonic mean over directions.", "The distance to the next band is the least at one k-point, among the states within 0.1 eV of the edge.", "The masses are averaged over magnetic domains.", "The moments are held in their order, which a real crystal may have lost at 300 K. Another order, even of nearly the same energy, can halve or double a heavy mass.", "The magnetic cell is 4 times as large as the crystal's primitive cell. That folds the bands, so the next band can be the same one, brought from another wavevector.", "These masses can depend strongly on the U, and with the same U two codes differed by a quarter in one of our tests. Real carriers in such a crystal may hop as small polarons, which are left out.", "The remaining notes are on the crystal's structure and ground state.", "A non-collinear magnetic order, of which none was calculated, may be lower.", "In our tests on five chlorides and bromides, the gap in r²SCAN with a U was up to 1.5 eV too narrow.", "r²SCAN+U+rVV10 can choose the wrong magnetic order, or give one to a crystal that really has none."], "caution": "Some of these results are doubtful; see the notes after them.", "values": {"electron_mass_mₑ": 2.6, "electron_masses_by_direction_mₑ": {"in the ab plane": 2.4, "along c": 2.9}, "electron_density_of_states_mass_mₑ": 5.7, "effective_density_of_conduction_states_at_300_K_per_cm3": 3.4e+20, "distance_to_the_next_conduction_band_of_its_spin_eV": 0.0, "hole_mass_mₑ": 5.0, "hole_masses_by_direction_mₑ": {"in the ab plane": 4.6, "along c": 6.1}, "hole_density_of_states_mass_mₑ": 6.4, "effective_density_of_valence_states_at_300_K_per_cm3": 4e+20, "distance_to_the_next_valence_band_of_its_spin_eV": 0.0}, "structure": {"cell": {"a": 3.772, "c": 18.752}, "sites": [["V", "3a", 0, 0, 0], ["Br", "6c", 0, 0, 0.2531]], "relaxed_in": "r²SCAN+U+rVV10 (U = 1 eV on V)", "starting_structure": "a guess, made by putting other elements into another crystal's structure, and relaxing or resizing it with learned potentials"}, "ground_state": {"method": "r²SCAN+U+rVV10", "program": "dft", "energy_above_hull_meV_per_atom": 0, "magnetic_order": "antiferromagnetic"}, "notes_on_the_results": {"notes": ["The remaining notes are on the crystal's structure and ground state.", "In its magnetic order, a distortion strains the crystal by up to 0.4% and shifts atoms by up to 0.03 Å, which is averaged out in the structure that is given."], "on_the_method": {"known_error": "We have no test on magnets or on bands as narrow as its holes', whose masses depend strongly on the functional and the U, and whose real carriers often hop as small polarons."}}, "run_times": {"this_property": ["r²SCAN+U+rVV10 single point with band energies, 6 runs (12 atoms, 128 k-points, spin-polarised): from 8 s (bands at 2 k-points) to 60 s (bands at 320 k-points) on 16 vCPUs, summing to 3.2 min.", "BoltzTraP2, band interpolation and Boltzmann transport (12 atoms, 20 bands, 572 irreducible k-points): 16 s on 4 vCPUs (Intel Xeon).", "Together these used 52 vCPU-minutes."]}}